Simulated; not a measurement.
{"formula": "Ca2VWO6", "space_group": "I4/m", "property": "magnetocrystalline anisotropy and orbital moments", "method": {"name": "r²SCAN with spin–orbit coupling, by second variation with a local stand-in for r²SCAN's exchange–correlation kernel in the spins' response", "program": "dft", "known_error": "On insulators with first-row d³ or high-spin d⁵ ions in our tests, it missed the measured anisotropy by up to 0.35 meV per magnetic atom."}, "notes": ["These values belong to the calculated collinear order, which may well not be the real one, and another order would have others.", "The finest k-mesh has 1,568 points, with 132 empty bands and a smearing of 0.1 eV.", "An element's sites are numbered as they come in the structure.", "The remaining notes are on the crystal's structure and ground state.", "The gap in r²SCAN+U may be too narrow, but a U on Mo or W can also open a gap in a crystal that is really a metal.", "The magnetic orders were compared without spin–orbit coupling, which is strong on W, and can change which is lowest.", "r²SCAN+U can choose the wrong magnetic order, or give one to a crystal that really has none."], "caution": "Some of these results are doubtful; see the notes after them.", "values": {"anisotropy_constant_MJ_per_m3": null}, "structure": {"cell": {"a": 5.451, "c": 7.818}, "sites": [["Ca", "4d", 0, 0.5, 0.25], ["V", "2a", 0, 0, 0], ["W", "2b", 0, 0, 0.5], ["O", "4e", 0, 0, 0.2572], ["O", "8h", 0.1869, 0.3097, 0]], "relaxed_in": "r²SCAN+U (U = 1 eV on V and 3 eV on W)", "starting_structure": "a calculated one from the Open Quantum Materials Database"}, "ground_state": {"method": "r²SCAN+U", "program": "dft", "energy_above_hull_meV_per_atom": 37, "magnetic_order": "antiferromagnetic"}, "notes_on_the_results": {"notes": ["None of the figures below is given as a value, since r²SCAN loses the gap that the crystal has in its ground state.", "Spin–orbit coupling is added to the collinear state by second variation. In r²SCAN the spin moments within atomic spheres are V ±1.59, W ±0.11 μB. This calculation leaves out the U, so its moments and gap differ from the ground state's. The magnetic atoms are taken to be those of V and W.", "The easiest direction comes out as [0.10 1 0]. Spins along c cost 0.0259 meV per magnetic atom more, and along [1 −0.10 0], the hardest, 0.0537. The barrier between the first two is K = 0.072 MJ/m³, to within about 0.047 from the k-points and their smearing. The order has less symmetry than the crystal, and this is for the domain whose spins are reversed by the shortest step along [1 −1 1] and kept by that along [111].", "Orbital moments within atomic spheres, in second variation, with the spins along [0.10 1 0] and then along c, and positive where parallel to the atom's spin: V −0.021 and −0.032; W −0.027 and −0.027; O2 −0.003 and 0.002 μB.", "In the calculated order, spins are opposed in half of the V–W pairs at 3.85 Å and in none at 3.91 Å. The real crystal's pattern can be another.", "The remaining notes are on the crystal's structure and ground state.", "Another structure of this formula, one from the Materials Project in space group P2_1/c, lies 34 meV per atom below the crystal.", "The lowest calculated mixture of competing phases rests on the fitted energy of W, with which that metal's compounds are usually off by 0.1 eV for each of its atoms, and seldom by over 0.3. Alloys and other metal-rich compounds of W are left out in r²SCAN+U, and one of them might lower the mixture."]}, "run_times": {"this_property": ["r²SCAN single point with force-theorem magnetic anisotropy, 3 runs (20 atoms, spin-polarised): from 49 s (196 k-points) to 5.3 min (196 k-points, 1,568-point k-mesh for the non-self-consistent bands) on 16 vCPUs, summing to 7.2 min.", "pymatgen, Ewald sums of magnetic dipoles: 1 s on 4 vCPUs (AMD EPYC).", "Together these used 1.9 vCPU-hours."]}}